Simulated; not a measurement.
{"formula": "AcMnAsO6", "space_group": "P312", "property": "magnetic ground state among collinear orders", "method": {"name": "r²SCAN+U (U = 1.7 eV on Mn)", "program": "dft", "known_error": "On oxides and halides with a U in our tests, it told rightly whether a magnet has a net moment or is an antiferromagnet in 158 of 184, missed measured ordered moments by 0.3 μB on average, and gave an order to 10 of 11 that really have none."}, "notes": ["The moments are spins alone, and a site's is that within a sphere whose radius is about 0.4 of its atom's shortest bond.", "The values with spin–orbit coupling rest on a further run, with no atom moved and the spins started along c. All the others leave it out.", "In our tests on oxides, the gap in r²SCAN with a U missed measured ones by 0.5 eV on average, and was about as often too wide as too narrow."], "caution": "Some of these results are doubtful; see the notes after them.", "values": {"magnetic_order": "antiferromagnetic", "kind_of_order_is_decided_in_this_method": true, "net_moment_μB_per_formula_unit": 0.0, "site_moments_μB": {"Mn": [2.61, -2.61]}, "with_spin_orbit": {"sizes_of_spin_moments_μB": {"Mn": 2.61}}, "without_it_on_the_same_k_points": {"sizes_of_spin_moments_μB": {"Mn": 2.61}}, "list_of_orders": [{"order": "the ground state's order (spins opposed in 2/3 of the Mn–Mn pairs at 4.97 Å and none at 5.39 Å)", "energy_meV_per_magnetic_atom": -0.7}, {"order": "spins opposed in 2/3 of the Mn–Mn pairs at 4.97 Å and half at 5.39 Å", "energy_meV_per_magnetic_atom": -0.6}, {"order": "spins opposed in 2/3 of the Mn–Mn pairs at 4.97 Å and all at 5.39 Å", "energy_meV_per_magnetic_atom": -0.5}, {"order": "spins opposed in none of the Mn–Mn pairs at 4.97 Å and all at 5.39 Å", "energy_meV_per_magnetic_atom": -0.1}, {"order": "parallel spins", "energy_meV_per_magnetic_atom": 0}]}, "structure": {"cell": {"a": 4.971, "c": 5.39}, "sites": [["Mn", "1a", 0, 0, 0], ["Ac", "1d", "1/3", "2/3", 0.5], ["As", "1e", "2/3", "1/3", 0], ["O", "6l", 0.343, 0.0553, 0.8057]], "relaxed_in": "r²SCAN+U (U = 1.7 eV on Mn)", "starting_structure": "a calculated one from the Alexandria database"}, "ground_state": {"method": "r²SCAN+U", "program": "dft", "energy_above_hull_meV_per_atom": 41}, "notes_on_the_results": {"notes": ["By their coarse meshes of k-points, the list's energies can be several meV off.", "The lowest orders that were compared lie within 1 meV per magnetic atom of each other, so in this method the crystal would order only below about 10 K, if at all, unless other pairs of spins couple more strongly.", "Spins are opposed in 2/3 of the Mn–Mn pairs at 4.97 Å and in none at 5.39 Å. The spins form alternating (100) layers, 4.3 Å apart.", "This is the lowest state found from six collinear starts. The list's distances and energies, per Mn, are from rougher runs with fewer k-points, on the structure relaxed from parallel spins. With the full k-points, and relaxed only where that promised a gain, this state lies 0.7 meV per Mn below parallel spins. Relaxing this order promised next to no gain, so its structure is the one to which the parallel start relaxed. The list leaves out the state without moments, which lies at +3160."]}}